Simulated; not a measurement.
{"formula": "Cu2AuGaSe4", "space_group": "I-42m", "property": "plasma frequency and Fermi velocity", "method": {"name": "r²SCAN", "program": "The DFT code and BoltzTraP2 26.3.1", "known_error": "In our tests on 28 metals, its plasma frequencies missed the measured ones by 13% in the median and were mostly too high, most of all in the magnets Fe and FeSn, at 1.7 and 2.6 times the measured."}, "notes": ["BoltzTraP2 interpolated the bands from 114 irreducible k-points. The sums over the Fermi surface are at 300 K, without spin–orbit coupling. The plasma frequency is Drude's, unscreened. All electrons are taken to have one mean free path λ, which isn't calculated. Correlations that make electrons heavier are left out."], "values": {"plasma_frequency_eV": 3.25, "rms_fermi_velocity_1e5_m_per_s": 3.36, "resistivity_times_mean_free_path_1e-16_ohm_m2": 18.4, "lowest_plasma_frequency_eV": 3.23, "highest_plasma_frequency_eV": 3.3, "resistivity_times_mean_free_path_along_best_axis_1e-16_ohm_m2": 18.4, "resistivity_times_mean_free_path_along_worst_axis_1e-16_ohm_m2": 18.4}, "structure": {"cell": {"a": 5.674, "c": 11.041}, "sites": [["Cu", "4d", 0, 0.5, 0.25], ["Au", "2a", 0, 0, 0], ["Ga", "2b", 0, 0, 0.5], ["Se", "8i", 0.2399, 0.2399, 0.3665]], "relaxed_in": "r²SCAN", "starting_structure": "a calculated one from the Alexandria database"}, "ground_state": {"method": "r²SCAN", "program": "dft", "energy_above_hull_meV_per_atom": 76, "magnetic_order": "none"}, "notes_on_the_results": {"notes": ["The plasma frequency is 3.23 eV in the ab plane and 3.30 along c, with a root mean square of 3.25. On their own k-mesh, these sums have 0.80 states per eV and atom at the Fermi level."]}, "run_times": {"this_property": ["r²SCAN single point with band energies, 2 runs (8 atoms, 245 k-points): 21 s (bands at 50 k-points) and 28 s (bands at 114 k-points) on 4 vCPUs (AMD EPYC).", "r²SCAN single point with band energies (8 atoms, 245 k-points, bands at 320 k-points): 17 s on 16 vCPUs (AMD EPYC).", "BoltzTraP2, band interpolation and Boltzmann transport, 2 runs (8 atoms, 5 bands): 3 s (50 irreducible k-points) and 3 s (114 irreducible k-points) on 4 vCPUs (AMD EPYC).", "Together these used 8.2 vCPU-minutes."]}}